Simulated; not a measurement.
{"formula": "LaHf2Ir2", "space_group": "I4/mmm", "property": "electron–phonon coupling and superconductivity", "method": {"name": "Harmonic phonons and their coupling to the electrons by linear response in r²SCAN, without spin–orbit coupling, and then the isotropic Eliashberg equations, with an assumed μ* of 0.13, the conventional value (arXiv:cond-mat/9604124), which we take at the phonons' root mean square energy", "program": "dft", "known_error": "In our tests on 39 superconductors it gave 0.3 to 5.5 times the measured transition temperature, and typically 1.3 times, on 20 its λ was typically 1.5 times the value inferred from experiment, and a few metals that hardly superconduct, or don't, got transitions of up to 12 K."}, "notes": ["The mesh of phonons stands for a supercell 11 Å wide. The electrons' smearing of 0.4 eV, with which the phonons were calculated, can hide a weak charge-density wave. For the sums over the Fermi surface, the phonons and their coupling were interpolated onto a much denser mesh.", "Spin–orbit coupling is left out, which may matter with Ir.", "Our own script gets the gap at 0 K, which is Δ and not 2Δ, from the isotropic transition by Mitrović's fit, the coherence length from that gap, and the penetration depth from λ and the plasma energy, as means over directions for a crystal without defects."], "caution": "Some of these results are doubtful; see the notes after them.", "structure": {"cell": {"a": 4.508, "c": 11.029}, "sites": [["La", "2a", 0, 0, 0], ["Hf", "4d", 0, 0.5, 0.25], ["Ir", "4e", 0, 0, 0.3803]], "relaxed_in": "r²SCAN", "starting_structure": "a calculated one from the Open Quantum Materials Database"}, "values": {"electron_phonon_coupling_lambda": 0.48, "lambda_by_the_element_that_moves": {"La": 0.13, "Hf": 0.17, "Ir": 0.18}, "three_lowest_branches_share_of_lambda_percent": 48, "most_strongly_coupled_share_of_the_zone_that_gives_half_of_lambda_percent": 43, "superconducting_temperature_K": 0.55, "superconducting_temperature_at_other_mu_star_K": {"0.10": 1.0, "0.16": 0.27}, "superconducting_temperature_anisotropic_K": 0.64, "superconducting_temperature_by_mcmillans_formula_K": 0.66, "superconducting_temperature_by_allen_and_dynes_formula_K": 0.68, "superconducting_gap_meV": 0.084, "london_penetration_depth_nm": 65, "coherence_length_nm": 640, "sommerfeld_coefficient_with_phonon_enhancement_mJ_per_K2_per_mol_of_formula_units": 14, "states_of_both_spins_at_fermi_level_per_eV_per_atom": 0.8, "plasma_energy_eV": 3.7, "root_mean_square_fermi_speed_1e6_m_per_s": 0.38, "coupling_weighted_logarithmic_mean_phonon_energy_meV": 9.1, "coupling_weighted_root_mean_square_phonon_energy_meV": 12, "lambda_times_mean_square_phonon_energy_meV2": 69, "phonon_energy_below_which_half_of_lambda_lies_meV": 9.3, "highest_phonon_energy_meV": 24}, "ground_state": {"method": "r²SCAN", "program": "dft", "energy_above_hull_meV_per_atom": 0, "magnetic_order": "none"}, "notes_on_the_results": {"notes": ["The anisotropic transition temperature is from equations that let the gap vary over the Fermi surface, and follow the density of states away from the Fermi level. At a quarter of that temperature, the middle 90% of the states at the Fermi level have gaps of 0.071 to 0.124 meV, a spread of 58% of their mean. With a transition under 1 K, that spread is unsure, and isn't among the values.", "With an eighth of the points on the mesh for the Fermi surface, λ comes out within 1%, and the transition within 0.1 K. The full mesh's density of states is within 3% of the converged one. The phonons' own mesh wasn't refined. The phonons were calculated directly at none of the wavevectors that would double the primitive cell, so an instability there could be missed."]}, "run_times": {"this_property": ["r²SCAN single point, 2 runs (5 atoms): 3 s (75 k-points) and 10 s (864 k-points) on 4 vCPUs (Intel Xeon 6975P-C).", "r²SCAN relaxation (5 atoms, 400 k-points, 5 steps): 12 s on 4 vCPUs (Intel Xeon 6975P-C).", "r²SCAN DFPT electron–phonon coupling with its ground state, Boltzmann resistivity and Eliashberg equations (5 atoms, 243 k-points, 9-point q-mesh, 4,608-point fine k- and q-mesh): 35 min on 16 vCPUs (AMD EPYC).", "Together these used 9.3 vCPU-hours."]}}